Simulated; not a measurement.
{"formula": "Fe2B7", "space_group": "Pbam", "property": "vacancy", "of": {"defect": "Fe vacancy", "site": ["Fe", "4g", 0.11, 0.9667, 0], "charge": 0}, "method": {"name": "r²SCAN supercell, relaxed in a fixed cell", "program": "dft", "known_error": "In 25 pure metals the vacancy's energy was 0.3 eV from the measured one on average and up to 1.1 eV off; no alloy or metallic compound was checked, and of magnetic compounds only two oxides, whose O vacancies were 0.3 and 0.9 eV too high."}, "notes": ["It is in an antiferromagnetic supercell of 216 atoms that repeats every 8.6 Å.", "In the compound the chemical potential of Fe is at most its element's, and wherever it is lower, the vacancy costs less by as much.", "An element's sites are numbered in the order in which the structure lists them.", "The remaining notes are on the crystal's structure and ground state.", "The measured crystal that matches it was made under high pressure, and may be only metastable at normal pressure.", "r²SCAN puts the magnetic metals Cr, Fe and Co too low in energy beside many of their compounds, so one that has been made can seem unstable, most of all where that element is among its competing phases.", "r²SCAN can give a metal moments that are too large, or that the real one lacks, and can choose the wrong order."], "caution": "The crystal's structure or ground state is in some doubt; see the notes after the results.", "values": {"formation_energy_with_its_atom_put_in_its_element_eV": 1.4, "the_same_with_no_atom_moved_eV": 1.71, "element_as": "ferromagnetic bcc Fe (space group Im-3m)", "change_of_net_moment_muB": 1.3}, "structure": {"cell": {"a": 10.579, "b": 16.985, "c": 2.867}, "sites": [["Fe", "4g", 0.0319, 0.2216, 0], ["Fe", "4g", 0.11, 0.9667, 0], ["Fe", "4h", 0.1784, 0.6215, 0.5], ["Fe", "4h", 0.2336, 0.3843, 0.5], ["B", "4g", 0.0573, 0.5537, 0], ["B", "4g", 0.1004, 0.4451, 0], ["B", "4g", 0.1383, 0.838, 0], ["B", "4g", 0.1444, 0.7195, 0], ["B", "4g", 0.2078, 0.1792, 0], ["B", "4g", 0.2125, 0.2884, 0], ["B", "4g", 0.2116, 0.5223, 0], ["B", "4h", 0.0254, 0.3992, 0.5], ["B", "4h", 0.0375, 0.0478, 0.5], ["B", "4h", 0.0445, 0.7008, 0.5], ["B", "4h", 0.0533, 0.8685, 0.5], ["B", "4h", 0.1082, 0.302, 0.5], ["B", "4h", 0.124, 0.1404, 0.5], ["B", "4h", 0.194, 0.0367, 0.5]], "relaxed_in": "r²SCAN", "starting_structure": "a measured one from the Crystallography Open Database"}, "ground_state": {"method": "r²SCAN", "program": "dft", "energy_above_hull_meV_per_atom": 15, "magnetic_order": "antiferromagnetic", "kind_of_order_is_decided_in_this_method": false}, "notes_on_the_results": {"notes": ["Of the sites that DFT relaxed, the cheapest is Fe2.", "Relaxing moves the nearest atoms: 10 B by 0.03 Å inwards on average.", "A learned potential (PET-OMat) gave DFT its first guesses, and found no other low minimum by pushing the atoms around this vacancy. Also relaxed: Fe4, 0.44 eV higher (its largest move is B's 0.18 Å); Fe3, 1.04 eV higher (its largest move is B's 0.23 Å). That comparison is only on the relaxation's coarser k-points. A further site was relaxed only with that potential, which puts Fe1 higher, though it can misrank them.", "The remaining notes are on the crystal's structure and ground state.", "The magnetic order is undecided, since the lowest states are too close to rank with confidence.", "Against the structure on which the magnetic orders were first compared, the lowest one's relaxation shifts atoms by up to 0.10 Å."]}, "run_times": {"this_property": ["Choice of a supercell: 2 s on 16 vCPUs (AMD EPYC).", "The learned potential PET-OMat, relaxations of a supercell with a vacancy (215 atoms, 4 defect positions): 2.4 min on 16 vCPUs (Intel Xeon).", "r²SCAN relaxation in a fixed cell, 4 runs (12 k-points, spin-polarised): from 6.0 min (215 atoms, 5 steps) to 8.5 min (215 atoms, 6 steps) on 16 vCPUs (AMD EPYC), summing to 29 min.", "r²SCAN single point, 5 runs (spin-polarised): from 33 s (72 atoms, 36 k-points) to 6.9 min (215 atoms, 12 k-points) on 16 vCPUs (AMD EPYC), summing to 23 min.", "r²SCAN single point (215 atoms, 108 k-points, spin-polarised): 21 min on 32 vCPUs (AMD EPYC).", "Together these used 26 vCPU-hours.", "Its runs, timed or not, include those on the perfect crystal, but not any shared ones behind its element's energy."]}}